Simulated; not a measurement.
{"molecule": "TeOCl2", "what": "The cross section and rate for the ionisation of dichlorooxotellurium by electrons, with its polarisability, in the gas", "formula": "Cl2OTe", "about": "Each species is calculated as one molecule in vacuum, in its lowest form found. Molecules are chosen to fill series, and some have never been made.", "series": ["The ions of MOCl2, in the gas", "The ions of Te(O)X2, in the gas", "The ions of TeOₙCl2, in the gas", "The ions of TeOClₙ, in the gas"], "method": {"structure": "The lowest form found of the neutral, a singlet, from starts that the learned potential OrbMol-v2 proposed. It was relaxed in ωB97X-D3(BJ), in PySCF.", "cross_section": "The binary-encounter-Bethe (BEB) model of Kim and Rudd (Phys. Rev. A 50, 3954), a formula with no fitted constant, on the binding and kinetic energies of Hartree–Fock orbitals from PySCF 2.15.1. Those are in def2-TZVP. The level with the largest share (73%) of the orbital that ωB97X-D3(BJ)'s ion lacks is moved to ωB97M-V's vertical ionisation energy, as is any that lies above that, and the others keep Hartree–Fock's energies, which are often too deep. The rates depend strongly on those levels, so they're rougher than the peak. It's the total over all the ions that a collision gives, but leaves out excitation followed by autoionisation. Orbitals of like energies are listed together. Atoms beyond Ne have that basis uncontracted, and SBKJC core potentials, after Huo and Kim (Chem. Phys. Lett. 319, 576). Ionisation from those cores is left out.", "on_G₀W₀'s_levels": "The same sum, on ωB97X-D3(BJ)'s orbitals in that basis, with their binding energies from PySCF's G₀W₀ (density-fitted, by analytic continuation), and with no level moved. Each estimates a band of the photoelectron spectrum, without spin–orbit coupling, though beyond about 20 eV a real band often breaks up into satellites. Levels that DFT puts deeper than 40 eV only keep DFT's energies, and are marked so. A level's make-up is Löwdin's, in the free atoms' orbitals.", "dipole_and_polarisability": "ωB97M-V without its VV10 term, in PySCF, with all electrons in x2c-TZVPPall and diffuse functions. The polarisability is the electronic part alone, from the dipole in small static fields."}, "checks_against_measurements": ["On 13 measured peak cross sections of main-group molecules (etchants, CO2 and halides of Si, Ga, Ge and Sn), BEB on Hartree–Fock's levels is off by a mean of 1.54 Å² (20.6%), and it misses the limits that were set beforehand (20% in values, 50% in their differences, and 85% of those with the right sign). Its mean signed error is -9.8%, and its largest is 3.71 Å². Its differences between related molecules are 38% off, and 10 of the 11 that are clearly not zero have the right sign. On those 13, BEB on G₀W₀'s levels is off by 22.7%, and misses the limits too. On 7 more (alcohols, oxides of nitrogen and C2H2), which are too few to judge, the two are off by 12.5% and 20.6%, or 16.1% and 19.5% with a rough value for SiMe4.", "The rates, and the cross sections away from the peak, aren't checked.", "On 240 measured photoelectron bands up to 20 eV, of 50 small closed-shell molecules with no metal (matched in order), G₀W₀ is off by a mean of 0.24 eV (1.6%) and at most 1.0 eV, which passes the limit of 3% that was set beforehand. On 58 measured first bands of closed shells, many with heavy atoms, G₀W₀ is off by a mean of 0.15 eV (1.3%) and at most 0.5 eV, which passes the limit of 3% that was set beforehand. Radicals' aren't checked.", "On 16 measured polarisabilities (of hydrides, halides, three metallocenes and OsO4), ωB97M-V is off by a mean of 0.31 Å³ (3.6%), which passes the limit of 6% that was set beforehand, as do its trends. It had no case like this one, so this counts as unchecked."], "vertical_ionisation_energy_eV": {"ωB97M-V": 10.58, "PBE0-D3(BJ)": 10.51, "r²SCAN-D4": 10.51, "B2GP-PLYP-D3(BJ)": 10.81, "CCSD(T)": 10.74}, "Hartree–Fock_orbitals_[binding_eV,kinetic_eV,electrons]": [[11.6, 35.6, 2, "moved to the ionisation energy"], [12.6, 47.4, 2], [12.9, 40.4, 2], [13.0, 25.0, 2], [13.6, 26.2, 2], [13.9, 27.1, 2], [15.1, 31.9, 2], [15.7, 30.6, 2], [16.1, 23.5, 2], [22.3, 23.5, 2], [30.1, 14.7, 2], [30.9, 17.4, 2], [35.1, 64.1, 2], [559.2, 794.7, 2]], "BEB_cross_section_Å²": {"12 eV": 0.155, "15 eV": 1.08, "20 eV": 3.7, "30 eV": 7.32, "50 eV": 10.4, "70 eV": 11.1, "100 eV": 10.8, "200 eV": 8.55, "500 eV": 4.99, "1000 eV": 3.01}, "its_peak": {"eV": 75, "Å²": 11.1}, "BEB_rate_coefficient_for_Maxwellian_electrons_m³_per_s": {"kT = 2 eV": {"value": 1.6e-16, "with_the_methods'_highest_and_lowest_ionisation_energies": [1.5e-16, 1.6e-16]}, "kT = 3 eV": {"value": 1.6e-15, "with_the_methods'_highest_and_lowest_ionisation_energies": [1.6e-15, 1.6e-15]}, "kT = 5 eV": {"value": 1.2e-14, "with_the_methods'_highest_and_lowest_ionisation_energies": [1.2e-14, 1.3e-14]}, "kT = 10 eV": {"value": 7.2e-14, "with_the_methods'_highest_and_lowest_ionisation_energies": [7.1e-14, 7.2e-14]}}, "on_G₀W₀'s_levels": {"G₀W₀_levels_[binding_eV,kinetic_eV,electrons,make-up]": [[10.8, 44.3, 2, "54% O 2p, 27% Cl 3p"], [11.3, 49.8, 2, "68% O 2p, 29% Cl 3p"], [11.9, 38.3, 2, "54% Cl 3p, 37% O 2p"], [12.2, 25.2, 2, "97% Cl 3p"], [12.7, 25.7, 4, "90% Cl 3p"], [13.8, 34.0, 2, "36% Cl 3p, 33% O 2p"], [14.5, 27.1, 2, "41% Cl 3p, 29% Te 5p"], [15.0, 22.2, 2, "58% Cl 3p, 26% Te 5p"], [20.1, 25.6, 2, "45% Te 5s"], [25.6, 14.8, 2, "91% Cl 3s"], [26.3, 21.9, 2, "71% Cl 3s"], [29.5, 57.9, 2, "62% O 2s, 21% Te 5s"], [522.9, 793.9, 2, "100% O 1s", "DFT's"]], "BEB_cross_section_Å²": {"12 eV": 0.173, "15 eV": 1.67, "20 eV": 4.71, "30 eV": 8.76, "50 eV": 12.0, "70 eV": 12.6, "100 eV": 12.2, "200 eV": 9.53, "500 eV": 5.51, "1000 eV": 3.32}, "its_peak": {"eV": 72, "Å²": 12.6}, "BEB_rate_coefficient_for_Maxwellian_electrons_m³_per_s": {"kT = 2 eV": 2.2e-16, "kT = 3 eV": 2.2e-15, "kT = 5 eV": 1.6e-14, "kT = 10 eV": 8.7e-14}, "agreement": "Its first level, at 10.78 eV, is 2% above ωB97M-V's vertical ionisation energy. Its peak is 14% above that on Hartree–Fock's levels, and its rate at kT = 3 eV is 36% above theirs."}, "in_ωB97M-V": {"dipole_moment_D": 3.4, "mean_polarisability_Å³": 10.5}, "atoms_in_ωB97X-D3(BJ)_Å": "Te 0.000 0.000 0.000; O 1.435 -0.866 -0.537; Cl 0.793 2.130 0.473; Cl -0.209 -0.638 2.222", "run_times": ["ωB97X-D3(BJ) relaxations of a neutral species, with its vibrations, and its single points in four functionals and with spin–orbit coupling, and its ions at that structure, its Hartree–Fock orbitals and its dipole in small fields, in PySCF (4 atoms): 306 s on 4 vCPUs (AMD EPYC).", "ωB97X-D3(BJ) single points of a neutral and its cation, with the neutral's Hartree–Fock orbitals and G0W0 levels, in PySCF (4 atoms): 76 s on 4 vCPUs (Intel Xeon)."]}